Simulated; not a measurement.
{"material": "amorphous SiO₂/largely crystalline HfO₂ with an oxide layer of 50% Ba and 50% Rb", "family": "dipole layers between amorphous silica and largely crystalline hafnia", "design": {"dopant": "Ba", "codopant": "Rb", "share": 50}, "added_cations_1e14_per_cm2": {"Ba": 3.63, "Rb": 3.63}, "method": "Learned potentials made this structure. NEP89 quenched the two films, and PET-MAD relaxed them, and then, with every mass set to 25 u, melted the middle of the stack at 5000 K, held it at 3200 K for 4.5 ps, cooled it to 1400 K in 9 ps and then to 100 K, and relaxed it. r²SCAN at 500 eV (PAW, Γ point, dipole correction) then relaxed it for up to 12 steps, towards 0.12 eV/Å. Atoms tagged 0 stayed where the potentials put them, and those tagged 2 moved as one body. The undoped stacks' and crystalline oxides' values were calculated beforehand in the DFT code, with the same PAW files. A threshold shift is the vacuum step of a blank, which is the same stack with a layer of HfO₂, less this stack's.", "check_against_measurements": "This method missed its check: for six elements, differences between mean shifts were 0.32 V off, where 0.25 was allowed and predicting no change gives 0.44. That supports a large change's direction, and not its size. The other quantities are unchecked. No measured shift was compared for Ba. No measured shift was compared for Rb.", "limits": "There is no silicon channel, gate metal or fixed charge, and the layer was put at the interface by hand. The potentials have no explicit long-range electrostatics. PET-MAD's energies favour large dipoles more than r²SCAN's do, so it probably exaggerates differences between layers. The slab's free faces can set its gap. The melt's height is fixed by an assumed volume for each oxide, which the added thickness mostly repeats.", "note": "This is one small glass. Its step scatters from glass to glass by 0.6 to 1.2 V, depending on the layer, so only the mean of many is a prediction. A state's shares are as the DFT code divides it among the atoms, and another division would give other shares.", "zero_of_the_shifts": "The blank only adds HfO₂ to HfO₂, which should shift nothing, yet its vacuum step lies 0.26 ± 0.05 V from that of the stack with no layer, for an unknown cause. So the zero of these shifts is unsure by about that much, and those from the blank were mostly more negative than the measured ones.", "threshold_shift_of_all_cells_V": {"mean": -1.64, "standard_error": 0.106, "cells": 126, "mean_from_the_stack_with_no_layer": -1.378}, "r2SCAN": {"vacuum_step_hafnia_less_silica_eV": -1.321, "slab_gap_eV": 3.994, "highest_filled_state_shares": {"O": 0.91, "Si": 0.01, "Hf": 0.03, "Ba": 0.04, "Rb": 0.01}, "lowest_empty_state_shares": {"O": 0.53, "Si": 0.01, "Hf": 0.24, "Ba": 0.08, "Rb": 0.13}, "threshold_shift_V": -0.296, "largest_force_left_eV_per_angstrom": 0.109, "dopants": {"Ba": {"effective_coordination_number": 4.93, "oxygen_bond_angstrom": 2.654, "share_of_its_oxygens_on_Si": 0.65, "share_of_its_oxygens_on_Hf": 0.35}, "Rb": {"effective_coordination_number": 5.57, "oxygen_bond_angstrom": 2.942, "share_of_its_oxygens_on_Si": 0.85, "share_of_its_oxygens_on_Hf": 0.15}}, "Si_O_Si_bridges": 45, "oxygens_on_one_Si": 7, "O_O_bonds": 0}, "structure_from_the_learned_potentials": {"cell_angstrom": [10.5, 10.5, 30.0], "elements": "O O O O Si O Si O O O O O Si O O Si Si Si O Si Si O O O Si O Si O O Si O O O Si O O O O O Si Si O O Si O O O O O Si Si O O O O O O Si Si O Si O O O Si Si O O Si O O Si O O Hf Hf O O O O O O O O O Hf Hf O Hf O Hf Hf Hf Hf O O Hf O Hf O O O O O O O O Hf Hf O Hf Hf Hf O O O Hf O O O O O O Hf O Hf O O O O O O Hf Hf O O O Hf O O O O Hf Hf Ba O O O Rb O Rb O Rb O Rb Ba Ba Ba", "tags": "10110000110111101011100100001110110111110001000101110100000011100101001011211212112221121211122221221211121222221122222121121111121221211112221211111111111111", "positions_angstrom": [[3.145, 8.366, 10.402], [8.443, 6.073, 8.018], [8.986, 5.692, 13.478], [5.506, 0.125, 12.264], [9.724, 2.888, 8.5], [2.887, 0.908, 8.204], [4.263, 3.494, 7.172], [10.034, 6.24, 6.008], [1.016, 9.49, 14.783], [1.949, 10.056, 12.349], [4.219, 4.968, 6.505], [8.604, 5.996, 10.783], [3.442, 1.792, 9.471], [5.193, 6.836, 10.584], [10.02, 0.393, 13.078], [7.697, 0.242, 6.029], [1.033, 0.109, 13.656], [8.454, 5.959, 6.385], [6.302, 2.094, 10.506], [2.527, 6.046, 12.351], [5.462, 6.719, 12.189], [3.634, 6.554, 8.367], [2.22, 6.694, 6.202], [8.064, 1.232, 11.783], [1.938, 1.7, 7.118], [7.77, 4.581, 5.795], [6.352, 8.117, 6.289], [4.83, 7.526, 6.145], [7.529, 3.966, 9.593], [5.849, 0.545, 10.716], [8.215, 1.937, 14.425], [3.028, 2.708, 6.416], [8.909, 8.796, 9.198], [8.584, 5.163, 9.368], [8.655, 2.882, 7.312], [9.179, 2.035, 9.782], [6.065, 8.076, 12.853], [6.531, 5.532, 12.446], [2.542, 2.206, 10.696], [7.854, 2.602, 10.694], [7.491, 9.409, 8.672], [9.236, 10.458, 5.586], [0.541, 7.594, 8.103], [1.926, 8.767, 11.4], [6.641, 9.567, 5.557], [3.904, 3.24, 8.764], [10.012, 4.357, 9.134], [6.754, 9.88, 10.031], [6.643, 8.289, 7.872], [3.693, 6.882, 9.936], [8.147, 5.233, 12.227], [5.195, 9.767, 14.804], [7.672, 0.173, 7.664], [0.662, 9.025, 10.398], [0.144, 10.117, 7.871], [0.609, 8.67, 5.702], [5.844, 3.1, 7.001], [0.024, 8.908, 8.951], [0.727, 7.261, 6.503], [7.322, 1.73, 5.477], [8.453, 0.861, 13.288], [4.057, 6.355, 12.941], [2.784, 5.783, 10.741], [1.306, 0.767, 5.946], [0.179, 10.134, 6.24], [6.005, 9.616, 13.448], [0.671, 2.4, 7.918], [8.352, 3.642, 11.923], [3.73, 6.478, 6.769], [7.495, 7.1, 5.743], [4.459, 0.616, 9.95], [7.357, 3.101, 6.384], [7.57, 5.244, 20.04], [2.321, 1.984, 20.442], [7.469, 7.187, 24.095], [1.148, 3.708, 20.371], [10.351, 8.924, 20.898], [8.617, 1.937, 24.522], [5.143, 3.833, 18.878], [8.943, 3.688, 22.71], [7.576, 2.086, 20.202], [2.379, 8.944, 20.721], [3.367, 5.433, 24.52], [0.969, 3.684, 22.517], [0.93, 8.936, 24.475], [1.306, 0.231, 20.391], [9.206, 1.784, 19.004], [8.618, 8.935, 24.523], [6.356, 3.673, 20.44], [6.218, 3.689, 22.51], [3.845, 8.908, 19.329], [3.822, 2.089, 18.914], [1.236, 7.192, 20.417], [7.469, 3.687, 24.096], [3.373, 8.94, 24.519], [6.176, 8.938, 24.464], [4.809, 8.939, 22.989], [10.187, 3.705, 18.956], [10.06, 8.938, 23.0], [3.372, 1.938, 24.519], [10.447, 7.339, 18.83], [3.688, 3.687, 22.702], [10.448, 0.11, 18.873], [2.68, 7.198, 18.833], [2.382, 5.454, 20.722], [3.693, 7.188, 22.71], [4.203, 1.897, 17.038], [4.808, 1.939, 22.989], [7.472, 0.186, 24.096], [0.928, 1.939, 24.477], [10.06, 1.938, 23.002], [2.222, 3.686, 24.1], [6.481, 0.174, 20.322], [8.638, 2.28, 17.251], [8.941, 7.19, 22.704], [6.172, 5.438, 24.467], [2.222, 7.187, 24.1], [6.219, 7.186, 22.508], [0.971, 7.19, 22.516], [5.108, 5.48, 20.884], [3.692, 0.19, 22.703], [2.595, 3.846, 18.77], [7.92, 0.037, 18.773], [2.227, 0.187, 24.101], [2.723, 0.081, 18.779], [6.54, 7.152, 20.316], [9.084, 5.45, 16.932], [10.359, 1.904, 20.861], [5.083, 1.89, 20.742], [0.924, 5.442, 24.468], [5.153, 7.171, 18.86], [8.614, 5.44, 24.519], [4.806, 5.437, 22.991], [3.779, 5.474, 19.3], [6.176, 1.94, 24.463], [5.11, 8.903, 20.878], [10.36, 5.531, 20.801], [9.236, 5.649, 18.818], [7.61, 8.929, 20.717], [8.945, 0.187, 22.71], [0.971, 0.186, 22.52], [6.22, 0.186, 22.51], [9.103, 8.95, 19.323], [10.056, 5.44, 22.995], [2.97, 10.483, 16.034], [7.592, 9.997, 13.732], [7.915, 7.373, 18.755], [1.822, 4.888, 13.141], [6.789, 6.71, 16.068], [1.656, 7.463, 12.367], [9.023, 8.343, 12.071], [1.664, 1.519, 14.108], [4.134, 2.822, 12.941], [5.245, 10.42, 18.792], [0.451, 6.925, 15.101], [9.857, 3.521, 15.498], [6.64, 1.0, 16.456], [0.624, 2.982, 11.811]]}, "structure_after_r2SCAN": {"cell_angstrom": [10.5, 10.5, 30.0], "elements": "O O O O Si O Si O O O O O Si O O Si Si Si O Si Si O O O Si O Si O O Si O O O Si O O O O O Si Si O O Si O O O O O Si Si O O O O O O Si Si O Si O O O Si Si O O Si O O Si O O Hf Hf O O O O O O O O O Hf Hf O Hf O Hf Hf Hf Hf O O Hf O Hf O O O O O O O O Hf Hf O Hf Hf Hf O O O Hf O O O O O O Hf O Hf O O O O O O Hf Hf O O O Hf O O O O Hf Hf Ba O O O Rb O Rb O Rb O Rb Ba Ba Ba", "tags": "10110000110111101011100100001110110111110001000101110100000011100101001011211212112221121211122221221211121222221122222121121111121221211112221211111111111111", "positions_angstrom": [[3.214, 8.384, 10.338], [8.443, 6.073, 8.018], [9.097, 5.733, 13.466], [5.609, 0.16, 12.29], [9.724, 2.888, 8.5], [2.887, 0.908, 8.204], [4.263, 3.494, 7.172], [10.034, 6.24, 6.008], [1.358, 9.71, 14.802], [2.16, 10.09, 12.282], [4.219, 4.968, 6.505], [8.657, 6.013, 10.779], [3.48, 1.779, 9.46], [5.287, 6.887, 10.577], [10.23, 0.294, 12.965], [7.697, 0.242, 6.029], [1.268, 0.21, 13.571], [8.454, 5.959, 6.385], [6.358, 2.1, 10.566], [2.634, 6.11, 12.341], [5.569, 6.805, 12.188], [3.634, 6.554, 8.367], [2.22, 6.694, 6.202], [8.194, 1.258, 11.77], [1.938, 1.7, 7.118], [7.77, 4.581, 5.795], [6.352, 8.117, 6.289], [4.83, 7.526, 6.145], [7.543, 3.978, 9.615], [5.893, 0.551, 10.727], [8.66, 1.988, 14.336], [3.028, 2.708, 6.416], [8.914, 8.791, 9.2], [8.59, 5.175, 9.369], [8.655, 2.882, 7.312], [9.199, 2.043, 9.775], [6.209, 8.149, 12.84], [6.613, 5.597, 12.468], [2.614, 2.187, 10.707], [7.908, 2.62, 10.718], [7.491, 9.409, 8.672], [9.236, 10.458, 5.586], [0.541, 7.594, 8.103], [2.016, 8.81, 11.342], [6.641, 9.567, 5.557], [3.904, 3.24, 8.764], [10.012, 4.357, 9.134], [6.788, 9.884, 10.044], [6.643, 8.289, 7.872], [3.783, 6.901, 9.921], [8.222, 5.268, 12.235], [5.42, 9.844, 14.846], [7.672, 0.173, 7.664], [0.718, 9.058, 10.375], [0.144, 10.117, 7.871], [0.609, 8.67, 5.702], [5.844, 3.1, 7.001], [0.024, 8.908, 8.951], [0.727, 7.261, 6.503], [7.322, 1.73, 5.477], [8.714, 0.874, 13.218], [4.149, 6.474, 12.931], [2.901, 5.793, 10.749], [1.306, 0.767, 5.946], [0.179, 10.134, 6.24], [6.177, 9.68, 13.47], [0.671, 2.4, 7.918], [8.397, 3.678, 11.933], [3.73, 6.478, 6.769], [7.495, 7.1, 5.743], [4.522, 0.622, 9.925], [7.357, 3.101, 6.384], [8.751, 5.333, 19.904], [3.514, 2.043, 20.282], [8.705, 7.276, 23.942], [2.323, 3.777, 20.204], [11.562, 9.028, 20.724], [9.853, 2.026, 24.37], [6.314, 3.874, 18.725], [10.179, 3.778, 22.557], [8.77, 2.18, 20.048], [3.586, 9.018, 20.582], [4.602, 5.523, 24.368], [2.205, 3.774, 22.365], [2.166, 9.026, 24.323], [2.454, 0.303, 20.223], [10.339, 1.874, 18.787], [9.854, 9.024, 24.371], [7.54, 3.758, 20.288], [7.453, 3.778, 22.358], [5.003, 8.994, 19.178], [5.001, 2.12, 18.796], [2.419, 7.268, 20.255], [8.705, 3.776, 23.944], [4.608, 9.03, 24.367], [7.412, 9.028, 24.312], [6.044, 9.028, 22.837], [11.336, 3.773, 18.798], [11.296, 9.027, 22.848], [4.608, 2.027, 24.366], [11.612, 7.406, 18.668], [4.924, 3.776, 22.55], [11.607, 0.21, 18.662], [3.849, 7.267, 18.7], [3.573, 5.537, 20.595], [4.929, 7.277, 22.557], [5.138, 1.962, 16.889], [6.044, 2.028, 22.837], [8.708, 0.275, 23.944], [2.164, 2.028, 24.325], [11.296, 2.027, 22.849], [3.458, 3.775, 23.947], [7.68, 0.28, 20.207], [9.64, 2.315, 17.082], [10.177, 7.28, 22.552], [7.408, 5.527, 24.314], [3.458, 7.276, 23.948], [7.455, 7.275, 22.356], [2.207, 7.279, 22.364], [6.305, 5.561, 20.726], [4.928, 0.279, 22.55], [3.755, 3.933, 18.653], [9.052, 0.098, 18.639], [3.462, 0.276, 23.949], [3.832, 0.118, 18.626], [7.716, 7.252, 20.159], [10.095, 5.491, 16.828], [11.555, 1.972, 20.692], [6.298, 2.004, 20.655], [2.16, 5.531, 24.316], [6.323, 7.26, 18.703], [9.85, 5.529, 24.367], [6.042, 5.526, 22.839], [4.944, 5.54, 19.169], [7.412, 2.029, 24.311], [6.324, 8.99, 20.701], [11.559, 5.607, 20.644], [10.386, 5.719, 18.685], [8.823, 9.014, 20.593], [10.181, 0.276, 22.558], [2.206, 0.275, 22.368], [7.456, 0.276, 22.358], [10.267, 9.036, 19.169], [11.292, 5.53, 22.843], [3.321, 10.861, 16.01], [7.777, 10.07, 13.724], [9.076, 7.47, 18.612], [1.948, 4.948, 13.146], [7.689, 6.535, 16.008], [1.737, 7.508, 12.317], [9.159, 8.323, 12.093], [1.786, 1.703, 13.907], [4.334, 2.936, 12.818], [6.338, 10.66, 18.74], [1.072, 7.113, 15.16], [10.453, 3.634, 15.125], [7.507, 0.924, 16.391], [0.707, 3.113, 11.645]]}, "run_times": ["melt and quench of 2 cells with the learned potential PET-MAD, 64 runs (158 atoms): 2,030 to 7,822 s each on 4 vCPUs (AMD EPYC, Intel Xeon).", "r²SCAN relaxation, 126 runs (158 atoms): 132 to 1,208 s each on 16 vCPUs (AMD EPYC, Intel Xeon).", "HSE06 single point, 4 runs (158 atoms): 403 to 913 s each on 16 vCPUs (AMD EPYC, Intel Xeon)."]}